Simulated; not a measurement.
{"material": "amorphous SiO₂/largely crystalline HfO₂ with an oxide layer of 75% Gd and 25% Sr", "family": "dipole layers between amorphous silica and largely crystalline hafnia", "design": {"dopant": "Sr", "codopant": "Gd", "share": 75}, "added_cations_1e14_per_cm2": {"Gd": 5.44, "Sr": 1.81}, "method": "Learned potentials made this structure. NEP89 quenched the two films, and PET-MAD relaxed them, and then, with every mass set to 25 u, melted the middle of the stack at 5000 K, held it at 3200 K for 4.5 ps, cooled it to 1400 K in 9 ps and then to 100 K, and relaxed it. r²SCAN in VASP at 420 eV (PAW, Γ point, dipole correction) then relaxed it for up to 12 steps, towards 0.12 eV/Å. Atoms tagged 0 stayed where the potentials put them, and those tagged 2 moved as one body. A threshold shift is the vacuum step of a blank, which is the same stack with a layer of HfO₂, less this stack's. The learned potential is poor for open 4f shells, so it melted Y in place of Gd, and only the DFT relaxation tells the two apart. There Gd is trivalent, with its 4f electrons held in the core, so their levels are left out of the gap. Our DFT code has no PAW file of Eu, Gd or Yb with 4f in the core, so VASP calculated these cells. The undoped ones are our DFT code's.", "check_against_measurements": "This method missed its check: for six elements, differences between mean shifts were 0.32 V off, where 0.25 was allowed and predicting no change gives 0.44. That supports a large change's direction, and not its size. The other quantities are unchecked. Measured with Gd alone, in other stacks: about −0.35 V from a cap of unknown dose, though +0.11 V without the gate's silicon overlayer (Caraveo-Frescas et al., Applied Physics Letters, 2012). Measured with Sr alone, in other stacks: the most negative of five caps of unknown dose (Kirsch et al., Applied Physics Letters, 2008), whose shifts were 0.25 to 0.6 V in size (Sivasubramani et al., VLSI Symposium 2007).", "limits": "There is no silicon channel, gate metal or fixed charge, and the layer was put at the interface by hand. The potentials have no explicit long-range electrostatics. PET-MAD's energies favour large dipoles more than r²SCAN's do, so it probably exaggerates differences between layers. The slab's free faces can set its gap. The melt's height is fixed by an assumed volume for each oxide, which the added thickness mostly repeats.", "note": "This is one small glass. Its step scatters from glass to glass by 0.6 to 1.2 V, depending on the layer, so only the mean of many is a prediction. A state's shares are of its weight inside VASP's PAW spheres, and another division would give other shares.", "zero_of_the_shifts": "The blank only adds HfO₂ to HfO₂, which should shift nothing, yet its vacuum step lies 0.26 ± 0.05 V from that of the stack with no layer, for an unknown cause. So the zero of these shifts is unsure by about that much, and those from the blank were mostly more negative than the measured ones.", "threshold_shift_of_all_cells_V": {"mean": -0.618, "standard_error": 0.074, "cells": 128, "mean_from_the_stack_with_no_layer": -0.353}, "r2SCAN": {"vacuum_step_hafnia_less_silica_eV": -0.314, "slab_gap_eV": 4.182, "highest_filled_state_shares": {"Si": 0.0, "O": 0.95, "Hf": 0.05, "Sr": 0.0, "Gd": 0.0}, "lowest_empty_state_shares": {"Si": 0.12, "O": 0.34, "Hf": 0.09, "Sr": 0.02, "Gd": 0.43}, "threshold_shift_V": -1.465, "largest_force_left_eV_per_angstrom": 0.146, "dopants": {"Gd": {"effective_coordination_number": 5.27, "oxygen_bond_angstrom": 2.318, "share_of_its_oxygens_on_Si": 0.38, "share_of_its_oxygens_on_Hf": 0.62}, "Sr": {"effective_coordination_number": 4.65, "oxygen_bond_angstrom": 2.526, "share_of_its_oxygens_on_Si": 0.6, "share_of_its_oxygens_on_Hf": 0.4}}, "Si_O_Si_bridges": 42, "oxygens_on_one_Si": 12, "O_O_bonds": 0}, "structure_from_the_learned_potentials": {"cell_angstrom": [10.5, 10.5, 29.0], "elements": "Si O O Si O O O O O O O O O O Si O O O O Si O Si O Si O O O Si O O Si O Si Si O O O O O Si O O Si Si Si Si Si O O O O O O Si Si O O O Si Si Si Si O O O O O O Si Si O O O O O Hf O O Hf Hf O O O Hf Hf O Hf O Hf O O Hf O O O O O O O O O O Hf Hf O Hf O Hf Hf Hf O O Hf O O O O O O O O Hf O O O O O O Hf O O Hf O Hf Hf O Hf O Hf Hf Hf O O O O O O Sr Gd O O Sr Gd O Gd Gd O Gd Gd O O O O", "tags": "0110000011001011011111110101001001100110111010111110011011000011000001101222211212122212221112222212212111211111211122111211212112221111222121221111111111111111111", "positions_angstrom": [[5.218, 5.362, 7.843], [1.116, 6.025, 11.593], [8.435, 3.837, 9.286], [4.324, 3.213, 5.954], [1.137, 1.319, 5.77], [6.629, 0.207, 5.972], [0.399, 10.289, 7.924], [4.559, 6.758, 7.284], [0.569, 4.413, 9.334], [3.635, 9.804, 12.652], [2.836, 3.386, 5.312], [2.194, 7.564, 6.5], [0.81, 8.772, 10.103], [7.838, 1.337, 8.089], [1.06, 2.89, 9.087], [9.452, 6.237, 9.883], [4.456, 1.588, 6.083], [9.07, 9.321, 9.708], [5.703, 8.313, 13.001], [0.306, 0.966, 13.116], [5.339, 5.395, 9.41], [4.271, 9.911, 9.284], [3.21, 0.42, 9.982], [4.365, 0.612, 13.26], [0.028, 6.51, 5.351], [1.612, 1.253, 12.173], [10.154, 7.907, 7.505], [9.99, 6.259, 11.412], [5.563, 3.87, 5.078], [4.366, 4.037, 7.376], [4.516, 4.778, 13.717], [4.326, 9.26, 6.131], [7.028, 4.199, 5.78], [9.573, 4.937, 8.939], [9.69, 7.807, 11.915], [3.38, 8.829, 8.496], [7.637, 2.713, 5.988], [4.986, 9.084, 10.514], [9.054, 5.379, 12.372], [1.472, 2.885, 6.048], [3.358, 7.369, 11.912], [7.854, 1.958, 10.778], [6.581, 9.295, 14.04], [0.607, 7.782, 6.182], [2.124, 6.626, 12.797], [0.201, 0.11, 6.303], [9.998, 9.184, 11.077], [3.832, 0.903, 14.727], [1.239, 7.366, 13.856], [2.266, 2.737, 10.21], [4.111, 1.753, 12.072], [1.792, 2.91, 7.64], [9.182, 0.542, 5.991], [4.462, 8.58, 11.986], [8.54, 2.15, 9.358], [9.522, 5.233, 7.401], [10.028, 10.38, 12.136], [10.044, 2.372, 13.448], [10.381, 8.952, 8.737], [7.81, 1.194, 6.488], [5.103, 0.162, 6.524], [3.623, 8.076, 7.07], [10.222, 1.978, 9.274], [0.776, 0.413, 14.556], [5.194, 0.178, 8.132], [0.514, 9.245, 5.467], [6.644, 5.122, 7.075], [0.252, 3.848, 5.575], [9.777, 5.136, 5.814], [2.797, 1.465, 11.125], [2.978, 5.306, 13.286], [8.309, 4.967, 5.092], [1.545, 10.187, 17.71], [5.352, 8.474, 22.097], [5.354, 5.755, 21.913], [1.856, 7.009, 23.495], [1.855, 5.756, 21.913], [1.535, 6.082, 17.37], [6.893, 8.621, 17.492], [5.35, 1.754, 23.486], [7.088, 3.766, 16.533], [3.601, 0.461, 23.851], [5.408, 9.788, 18.132], [7.102, 9.592, 22.383], [0.103, 4.347, 22.401], [1.85, 3.229, 22.104], [10.134, 6.386, 17.044], [7.099, 2.901, 23.92], [8.849, 1.754, 23.489], [8.852, 3.232, 22.108], [7.234, 4.63, 20.251], [3.928, 3.208, 18.749], [5.811, 2.203, 19.165], [7.101, 8.156, 23.917], [1.846, 0.505, 21.9], [8.856, 5.76, 21.919], [8.849, 0.507, 21.9], [1.854, 8.476, 22.097], [7.336, 7.266, 19.238], [0.1, 2.9, 23.922], [5.351, 0.503, 21.899], [10.215, 8.131, 16.096], [3.602, 4.344, 22.393], [0.021, 3.161, 18.56], [0.374, 1.537, 19.576], [1.818, 0.094, 19.644], [3.604, 8.157, 23.916], [1.799, 5.727, 19.448], [7.201, 3.512, 18.583], [8.788, 6.055, 19.887], [7.102, 10.099, 20.281], [4.138, 2.44, 16.92], [5.353, 7.008, 23.496], [0.208, 2.563, 16.564], [0.055, 9.646, 20.274], [0.084, 4.512, 20.231], [7.099, 0.459, 23.856], [3.606, 5.712, 23.868], [8.308, 1.404, 15.763], [8.579, 9.798, 17.973], [3.363, 1.507, 19.575], [3.603, 9.592, 22.379], [5.312, 7.189, 17.435], [8.614, 2.13, 18.856], [7.103, 5.713, 23.873], [10.406, 6.899, 19.122], [8.853, 8.478, 22.105], [3.599, 4.656, 20.221], [8.949, 0.28, 19.728], [5.353, 3.228, 22.102], [0.11, 5.713, 23.876], [1.849, 1.754, 23.488], [9.005, 4.795, 18.196], [5.183, 0.334, 19.763], [6.206, 5.706, 16.428], [6.224, 9.275, 15.619], [0.104, 9.594, 22.381], [0.098, 0.459, 23.856], [8.855, 7.011, 23.501], [9.081, 3.108, 15.09], [7.102, 4.346, 22.398], [3.582, 9.644, 20.286], [3.6, 2.902, 23.917], [0.107, 8.157, 23.915], [5.34, 4.586, 12.331], [7.364, 3.237, 13.976], [7.773, 6.923, 16.408], [3.013, 8.198, 17.134], [5.155, 6.397, 19.691], [1.972, 3.782, 18.41], [5.428, 4.72, 18.19], [3.524, 4.96, 10.65], [6.04, 2.006, 15.415], [3.149, 7.125, 19.309], [9.45, 7.27, 14.198], [10.115, 10.408, 16.376], [9.712, 5.196, 15.415], [2.509, 2.348, 15.619], [7.403, 3.799, 11.935], [5.99, 0.344, 13.531], [4.246, 3.42, 14.534], [8.124, 8.956, 13.885], [5.231, 5.832, 14.734]]}, "structure_after_r2SCAN": {"cell_angstrom": [10.5, 10.5, 29.0], "elements": "Si O O Si O O O O O O O O O O Si O O O O Si O Si O Si O O O Si O O Si O Si Si O O O O O Si O O Si Si Si Si Si O O O O O O Si Si O O O Si Si Si Si O O O O O O Si Si O O O O O Hf O O Hf Hf O O O Hf Hf O Hf O Hf O O Hf O O O O O O O O O O Hf Hf O Hf O Hf Hf Hf O O Hf O O O O O O O O Hf O O O O O O Hf O O Hf O Hf Hf O Hf O Hf Hf Hf O O O O O O Sr Gd O O Sr Gd O Gd Gd O Gd Gd O O O O", "tags": "0110000011001011011111110101001001100110111010111110011011000011000001101222211212122212221112222212212111211111211122111211212112221111222121221111111111111111111", "positions_angstrom": [[5.218, 5.362, 7.843], [1.022, 6.04, 11.519], [8.414, 3.808, 9.263], [4.324, 3.213, 5.954], [1.137, 1.319, 5.77], [6.629, 0.207, 5.972], [0.399, 10.289, 7.924], [4.559, 6.758, 7.284], [0.538, 4.4, 9.331], [3.543, 9.721, 12.582], [2.836, 3.386, 5.312], [2.194, 7.564, 6.5], [0.781, 8.766, 10.114], [7.838, 1.337, 8.089], [1.038, 2.879, 9.081], [9.384, 6.236, 9.833], [4.456, 1.588, 6.083], [9.043, 9.324, 9.664], [5.638, 8.236, 12.967], [0.227, 0.969, 13.063], [5.349, 5.372, 9.409], [4.266, 9.915, 9.282], [3.172, 0.414, 9.938], [4.289, 0.517, 13.195], [0.028, 6.51, 5.351], [1.543, 1.259, 12.125], [10.154, 7.907, 7.505], [9.899, 6.257, 11.367], [5.563, 3.87, 5.078], [4.366, 4.037, 7.376], [4.336, 4.675, 13.638], [4.326, 9.26, 6.131], [7.028, 4.199, 5.78], [9.539, 4.918, 8.932], [9.594, 7.802, 11.864], [3.38, 8.829, 8.496], [7.637, 2.713, 5.988], [4.972, 9.069, 10.497], [8.964, 5.364, 12.311], [1.472, 2.885, 6.048], [3.306, 7.302, 11.848], [7.816, 1.92, 10.761], [6.513, 9.257, 13.976], [0.607, 7.782, 6.182], [2.035, 6.601, 12.732], [0.201, 0.11, 6.303], [9.933, 9.176, 11.054], [3.758, 0.792, 14.662], [1.167, 7.358, 13.798], [2.247, 2.733, 10.191], [4.066, 1.68, 12.034], [1.792, 2.91, 7.64], [9.182, 0.542, 5.991], [4.411, 8.512, 11.94], [8.526, 2.126, 9.363], [9.522, 5.233, 7.401], [9.955, 10.383, 12.089], [9.946, 2.355, 13.409], [10.381, 8.952, 8.737], [7.81, 1.194, 6.488], [5.103, 0.162, 6.524], [3.623, 8.076, 7.07], [10.208, 1.962, 9.271], [0.715, 0.41, 14.497], [5.194, 0.178, 8.132], [0.514, 9.245, 5.467], [6.644, 5.122, 7.075], [0.252, 3.848, 5.575], [9.777, 5.136, 5.814], [2.749, 1.445, 11.096], [2.822, 5.241, 13.197], [8.309, 4.967, 5.092], [1.324, 10.111, 17.608], [5.08, 8.38, 21.974], [5.081, 5.661, 21.789], [1.583, 6.916, 23.371], [1.582, 5.662, 21.789], [1.242, 5.925, 17.288], [6.659, 8.555, 17.419], [5.078, 1.66, 23.363], [6.88, 3.704, 16.449], [3.328, 0.367, 23.727], [5.184, 9.736, 18.018], [6.829, 9.498, 22.26], [-0.17, 4.253, 22.277], [1.577, 3.135, 21.981], [9.862, 6.294, 16.998], [6.826, 2.808, 23.797], [8.576, 1.66, 23.365], [8.579, 3.139, 21.984], [6.958, 4.551, 20.146], [3.669, 3.117, 18.654], [5.545, 2.125, 19.061], [6.829, 8.062, 23.793], [1.573, 0.412, 21.776], [8.584, 5.666, 21.795], [8.576, 0.413, 21.776], [1.582, 8.382, 21.973], [7.104, 7.172, 19.113], [-0.173, 2.807, 23.798], [5.078, 0.409, 21.775], [10.064, 8.034, 16.048], [3.329, 4.25, 22.27], [-0.244, 3.07, 18.473], [0.106, 1.42, 19.422], [1.571, 0.006, 19.544], [3.331, 8.064, 23.792], [1.536, 5.607, 19.368], [6.935, 3.43, 18.492], [8.525, 5.947, 19.793], [6.838, 10.006, 20.17], [3.895, 2.368, 16.839], [5.08, 6.914, 23.372], [-0.054, 2.508, 16.487], [-0.203, 9.57, 20.166], [-0.197, 4.411, 20.129], [6.826, 0.366, 23.732], [3.333, 5.619, 23.744], [8.12, 1.346, 15.665], [8.338, 9.724, 17.878], [3.105, 1.418, 19.469], [3.33, 9.499, 22.256], [5.077, 7.136, 17.293], [8.339, 2.056, 18.792], [6.83, 5.619, 23.75], [10.142, 6.792, 19.044], [8.58, 8.385, 21.982], [3.342, 4.573, 20.116], [8.691, 0.2, 19.628], [5.08, 3.134, 21.978], [-0.162, 5.62, 23.753], [1.576, 1.66, 23.364], [8.734, 4.705, 18.108], [4.921, 0.254, 19.654], [5.997, 5.639, 16.356], [6.134, 9.249, 15.545], [-0.169, 9.5, 22.258], [-0.175, 0.366, 23.733], [8.582, 6.917, 23.378], [8.901, 3.061, 15.024], [6.829, 4.253, 22.275], [3.329, 9.554, 20.167], [3.327, 2.808, 23.793], [-0.166, 8.063, 23.791], [5.155, 4.506, 12.248], [7.213, 3.191, 13.89], [7.574, 6.851, 16.34], [2.689, 8.054, 16.968], [4.884, 6.344, 19.593], [1.706, 3.67, 18.364], [5.179, 4.646, 18.079], [3.427, 4.992, 10.56], [5.865, 1.907, 15.371], [2.848, 7.018, 19.163], [9.315, 7.186, 14.146], [9.9, 10.336, 16.293], [9.488, 5.121, 15.342], [2.286, 2.193, 15.495], [7.262, 3.792, 11.859], [5.915, 0.264, 13.423], [4.038, 3.317, 14.431], [8.066, 8.96, 13.829], [5.054, 5.724, 14.654]]}, "run_times": ["melt and quench of 2 cells with the learned potential PET-MAD, 64 runs (163 atoms): 2,127 to 6,183 s each on 4 vCPUs (AMD EPYC, Intel Xeon).", "r²SCAN relaxation in VASP, 128 runs (163 atoms): 764 to 6,133 s each on 16 vCPUs (AMD EPYC, Intel Xeon).", "HSE06 single point in VASP, 4 runs (163 atoms): 1,410 to 1,821 s each on 16 vCPUs (AMD EPYC, Intel Xeon)."]}